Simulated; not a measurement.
{"formula": "Y3ZrO", "space_group": "Pm-3m", "property": "magnetic moments under pressure", "method": {"name": "r²SCAN, from cells of slightly less and more volume with the shape and atoms relaxed, at 0 K", "program": "dft", "known_error": "In our tests of r²SCAN on three strongly magnetic metals, the net moment's fall with pressure was within 12% of the measured one in two of them, but three times too small in YFe₂, and in 29 crystals whose d ln m/d ln V was 1 or more, another meta-GGA found no magnetic order in half, and typically differed by a factor of two in the rest."}, "notes": ["The remaining notes are on the crystal's structure and ground state.", "r²SCAN can give a metal moments that are too large, or that the real one lacks, and can choose the wrong order."], "caution": "The crystal's structure or ground state is in some doubt; see the notes after the results.", "structure": {"cell": {"a": 4.886}, "sites": [["Y", "3c", 0, 0.5, 0.5], ["Zr", "1a", 0, 0, 0], ["O", "1b", 0.5, 0.5, 0.5]], "relaxed_in": "r²SCAN", "starting_structure": "a calculated one from the Alexandria database"}, "values": {"log_moment_slope_with_log_volume": 1.37, "hydrostatic_bulk_modulus_GPa": 70.6}, "ground_state": {"method": "r²SCAN", "program": "dft", "energy_above_hull_meV_per_atom": 127, "magnetic_order": "antiferromagnetic"}, "notes_on_the_results": {"notes": ["With 2% less and more volume (steps of 0.02 in ln V), and the shape and atoms relaxed, in the same magnetic order, the pressure changes by +1.46 and −1.36 GPa, which is a bulk modulus of 70.6 GPa.", "The integral of the spin density's size, which is 0.60 μB per atom, changes by −2.94% when squeezed and by +2.55% when stretched, so d ln m/d ln V is 1.37.", "The remaining notes are on the crystal's structure and ground state.", "In its magnetic order, a distortion strains the crystal by up to 2.9%, which is averaged out in the structure that is given."]}, "run_times": {"this_property": ["r²SCAN relaxation in a fixed cell, 5 runs (10 atoms, 384 k-points, spin-polarised, 1 step): 16 to 22 s each on 16 vCPUs (AMD EPYC), summing to 95 s."]}}